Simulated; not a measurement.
{"formula": "Ca3Pb(CO3)4", "space_group": "R32", "property": "refractive index and optical absorption", "method": {"name": "r²SCAN with spin–orbit coupling, by independent particles, with the shift that would give HSE06's gap without the coupling, and without excitons, local fields or phonons", "program": "dft", "known_error": "In our tests it missed 15 measured gaps of compounds of Tl, Pb or Bi by 0.4 eV on average, mostly too low, and eight refractive indices were 4% too high."}, "notes": ["Each transition is smeared by 0.1 eV, which limits how well an onset is placed.", "Local fields, which are strong in a molecule or a molecular ion, would lower the index most along its bonds, and can halve the birefringence, though they hardly changed a carbonate's.", "The remaining notes are on the crystal's structure and ground state.", "The gap in r²SCAN is typically 20 to 30% too narrow, by our tests.", "With spin–orbit coupling a gap in r²SCAN is usually too narrow, so it needn't be nearer the real one than the gap without."], "values": {"refractive_index_at_long_wavelengths": 1.71, "electronic_permittivity": 2.93, "refractive_index_at_589_nm": 1.74, "refractive_index_at_589_nm_by_polarisation": {"across c": 1.8, "along c": 1.61}, "birefringence_at_long_wavelengths": 0.17, "birefringence_at_589_nm": 0.181, "abbe_number": 39, "onset_of_direct_absorption_at_1_per_μm_eV": 4.96, "onset_above_band_gap_eV": 0.02, "onset_of_direct_absorption_at_10_per_μm_eV": 5.07, "direct_absorption_at_589_nm_per_μm": 0, "efficiency_of_an_ideal_solar_cell_0.5_μm_thick_by_direct_absorption_percent": 0.0}, "structure": {"cell": {"a": 10.192, "c": 8.735}, "sites": [["Ca", "9d", 0.5339, 0, 0], ["Pb", "3a", 0, 0, 0], ["C", "3b", 0, 0, 0.5], ["C", "9e", 0.4658, 0, 0.5], ["O", "9e", 0.5919, 0, 0.5], ["O", "9e", 0.8738, 0, 0.5], ["O", "18f", 0.0067, 0.2074, 0.824]], "relaxed_in": "r²SCAN", "starting_structure": "a calculated one from the Alexandria database"}, "ground_state": {"method": "r²SCAN", "program": "dft", "energy_above_hull_meV_per_atom": 12, "magnetic_order": "none"}, "notes_on_the_results": {"notes": ["Every transition is moved up by 1.00 eV, which without the coupling would make the least direct gap 5.91 eV, as in HSE06. The coupling narrows r²SCAN's least direct gap by 0.95 eV, to 3.96 eV, which the shift makes 4.96 eV. It narrows r²SCAN's band gap by 0.91 eV, and the same change turns the 5.85 eV in HSE06 into 4.94 eV.", "Up to 12 eV, the mean ε₂, smoothed by 0.1 eV, has peaks of 1.1 at 5.2 eV, 1.7 at 6.4 eV, 2.1 at 7.2 eV and 4.9 at 8.6 eV.", "Without the coupling, by the same functional and shift, absorption would reach 1 per μm at 5.91 eV, which is 0.06 eV above its band gap of 5.85 eV; the index at 589 nm would be 1.72; the Abbe number would be 43.9; a film's efficiency would be 0.0%."]}, "run_times": {"this_property": ["r²SCAN single point, 2 runs (20 atoms): 9 s (54 k-points) and 31 s (160 k-points) on 4 vCPUs.", "HSE06 single point with band energies (20 atoms, 3×3×3 k-mesh, bands at 5 k-points): 32 s on 16 vCPUs (AMD EPYC).", "r²SCAN+SOC single point with band energies (20 atoms, 54 k-points, with a search for the band edges over many further k-points): 11 s on 16 vCPUs (AMD EPYC).", "r²SCAN+SOC single point with independent-particle optics (20 atoms, 4×4×4 k-mesh, 16×16×16 k-mesh for the optics, 278 bands): 10 min on 16 vCPUs (AMD EPYC).", "r²SCAN single point with independent-particle optics (20 atoms, 4×4×4 k-mesh, 16×16×16 k-mesh for the optics, 139 bands): 96 s on 16 vCPUs (AMD EPYC).", "r²SCAN single point with independent-particle optics (20 atoms, 80 k-points, 139 bands, k·p interpolation between the k-points): 47 s on 4 vCPUs (AMD EPYC).", "Together these used 3.4 vCPU-hours."]}}